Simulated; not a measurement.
{"formula": "Ti2O3", "space_group": "R-3c", "property": "relaxed structure and ground state", "method": {"name": "r²SCAN0", "program": "dft", "in_general": "The crystal is relaxed with density functional theory in a plane-wave PAW code, using r²SCAN0, a hybrid of r²SCAN with a quarter of exact exchange, with spin. DFT starts from a learned potential's guess (PET-MAD or PET-OMat) where that lies near the starting structure, and from the starting structure too where the guess goes far. A few collinear magnetic orders are tried wherever a moment survives, and the relaxation keeps the starting symmetry unless such an order lowers it. All this is at 0 K, for perfectly ordered crystals, without zero-point energy, spin–orbit coupling, a Hubbard U or long-range dispersion forces. Here r²SCAN relaxes each crystal first and searches its magnetic orders. r²SCAN0 then relaxes it again on a coarser k-mesh, and its energy is corrected to the usual mesh by the change that r²SCAN shows between the two. In HSE06, where we tested it, that leaves an error of about 2 meV per atom in an insulator, and up to 20 in a metal. Where both functionals give a crystal no moments and a gap of over 0.15 eV, and r²SCAN shows that the coarser mesh displaces its structure, that is corrected in the same way."}, "caution": "Some of these results are doubtful; see the notes after them.", "values": {"volume_Å3_per_atom": 10.59, "density_g_per_cm3": 4.51, "formation_energy_eV_per_atom": -3.307, "band_gap_eV": 2.77, "least_direct_gap_eV": 2.79, "magnetic_order": "antiferromagnetic", "net_spin_moment_μB_per_formula_unit": 0.0, "largest_atomic_spin_moment_μB": 0.67}, "structure": {"cell": {"a": 5.189, "c": 13.62}, "sites": [["Ti", "12c", 0, 0, 0.1486], ["O", "18e", 0.3056, 0, 0.25]], "relaxed_in": "r²SCAN0", "starting_structure": "a measured one from the Crystallography Open Database", "before_relaxation": {"space_group": "R-3c", "cell": {"a": 5.149, "c": 13.642}, "sites": [["Ti", "12c", 0, 0, 0.155], ["O", "18e", 0.317, 0, 0.25]]}}, "measured": ["Measured at an unlisted temperature: a = 5.149 Å and c = 13.642 Å (Zeitschrift für Kristallographie 117, 235, 1962; COD 9008082). The relaxed volume is 1.4% larger. In the measured cell, the relaxed fractional coordinates put every atom within 0.09 Å of its measured place."], "notes_on_the_results": {"notes": ["Relaxed Ti₂O₃: space group R-3c, 10 atoms in the primitive cell, 10.59 Å³ per atom, 4.51 g/cm³", "Neighbours: Ti has 6 O (3 at 2.01 and 3 at 2.10 Å) [TiO₆ octahedron, angles 82 to 102°]. O has 4 Ti (2 at 2.01 and 2 at 2.10 Å). The shortest Ti–Ti distance is 2.76 Å.", "Formation energy: −3.307 eV per atom, from ω-Ti (space group P6/mmm, ferrimagnetic in the lowest state that our search found in r²SCAN0, unlike the real metal; r²SCAN0 puts this form 99 meV per atom lower than hcp Ti) and O₂ molecules.", "Magnetism: antiferromagnetic, with no net moment. Spins are opposed in all of the Ti–Ti pairs at 2.76 Å and in 1/3 at 3.04 Å. The moments within atomic spheres, whose radii are about 0.4 of each atom's shortest bond and so grow with it, are Ti ±0.67 μB. r²SCAN's lowest order has no gap, and this order is the lowest with opposed spins that a search in r²SCAN with a U found. r²SCAN0 didn't give both parallel and opposed spins in states that can be compared, so no energy between orders is given.", "This order strains the crystal by up to 1.1% and shifts atoms by up to 0.06 Å, which is averaged out in the structure above. Before that averaging, Ti has 6 O at 1.99 to 2.13 Å.", "r²SCAN0 began from r²SCAN's result, and ran on a coarser k-mesh. r²SCAN makes this crystal a metal, unlike r²SCAN0, so it can't correct the energy for that mesh, which may leave it off by a few meV per atom.", "r²SCAN had relaxed the crystal to 10.31 Å³ per atom.", "Band gap (r²SCAN0): 2.77 eV, indirect. The least direct gap is 2.79 eV. That is in the zone of the magnetic cell, which is twice as large as the crystal's primitive cell and folds its bands. On this structure r²SCAN has no gap."]}, "run_times": {"this_calculation": ["r²SCAN single point, 14 runs: from 2 s (10 atoms, 6×6×6 k-mesh, light settings) to 50 s (20 atoms, 64 k-points, spin-polarised) on 4 vCPUs, summing to 4.3 min.", "r²SCAN single point, 6 runs (spin-polarised): from 10 s (20 atoms, 108 k-points, light settings) to 59 s (20 atoms, 420 k-points) on 16 vCPUs, summing to 2.9 min.", "r²SCAN relaxation (10 atoms, 432 k-points, 5 steps): 25 s on 16 vCPUs (AMD EPYC).", "r²SCAN+U single point, 18 runs: from 6 s (10 atoms, 5×5×5 k-mesh, light settings) to 52 s (10 atoms, 108 k-points, spin-polarised) on 4 vCPUs (Intel Xeon), summing to 6.0 min.", "r²SCAN+U single point (20 atoms, 200 k-points, spin-polarised): 26 s on 16 vCPUs (AMD EPYC).", "r²SCAN+U search for the lowest filling of the orbitals, 2 runs (spin-polarised, light settings): 8 s (20 atoms, 12 k-points) and 2.3 min (10 atoms, 3×3×3 k-mesh) on 4 vCPUs (Intel Xeon).", "r²SCAN0 single point, 7 runs: from 25 s (10 atoms, 128 k-points) to 15 min (20 atoms, 64 k-points, spin-polarised) on 16 vCPUs, summing to 39 min.", "PBEsol+U single point, 4 runs (spin-polarised): from 5 s (10 atoms, 3×3×3 k-mesh) to 8 s (20 atoms, 12 k-points) on 4 vCPUs, summing to 29 s.", "PBEsol+U search for the lowest filling of the orbitals, 2 runs (spin-polarised, light settings): 85 s (20 atoms, 12 k-points) and 2.0 min (10 atoms, 3×3×3 k-mesh) on 4 vCPUs.", "r²SCAN0 relaxation, 3 runs: from 3.4 min (10 atoms, 128 k-points, spin-polarised, 7 steps) to 96 min (20 atoms, 64 k-points, spin-polarised, 12 steps) on 16 vCPUs (AMD EPYC), summing to 1.7 h.", "r²SCAN single point with band energies, 3 runs (20 atoms, 420 k-points, spin-polarised): from 66 s (bands at 15 k-points) to 97 s (bands at 311 k-points) on 16 vCPUs, summing to 3.9 min.", "r²SCAN0 single point with band energies (20 atoms, 72 k-points, bands at 7 k-points, spin-polarised): 19 min on 16 vCPUs (Intel Xeon).", "Together these used 46 vCPU-hours."]}}